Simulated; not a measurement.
{"formula": "Cu3Sn", "space_group": "P6_3/mmc", "property": "Mössbauer parameters", "of": {"nucleus": "119Sn"}, "method": {"name": "r²SCAN", "program": "dft", "known_error": "In our tests its isomer shifts missed 27 measured ones by 0.12 mm/s on average, and its splittings were typically a quarter off, and too large for tin(II)."}, "notes": ["The parameters are for atoms at rest. The splitting has the sign of eQVzz, for the excited nucleus's tabulated quadrupole moment Q of −132 mb (Stone, IAEA, INDC(NDS)-0833, 2021).", "The isomer shift is against CaSnO₃ or SnO₂, from the density at the nucleus by a straight line that is fitted to measured shifts. How well it ranks similar crystals hasn't been tested.", "Spin–orbit coupling is left out, which can move the gradients at and beside Sn. In our tests it moved some heavy elements' by next to nothing, and Bi's in Bi₂Se₃ by over half.", "The remaining notes are on the crystal's structure and ground state.", "r²SCAN puts grey tin, the reference for Sn, about 0.1 eV per atom too far below white tin, the metal (against the real difference in Mehl et al., arXiv:2010.07168). So a metal's formation energy can be about 0.1 eV too high for each Sn atom, as our fit to measured intermetallics also finds, with a wide scatter. That changes its energy above the hull only where elemental Sn is a competing phase."], "structure": {"cell": {"a": 5.518, "c": 4.264}, "sites": [["Cu", "6h", 0.8449, 0.6898, 0.25], ["Sn", "2c", "1/3", "2/3", 0.25]], "relaxed_in": "r²SCAN", "starting_structure": "a calculated one from the Materials Project"}, "values": {"sites": {"Sn": {"isomer_shift_mm_per_s": 1.62, "quadrupole_splitting_mm_per_s": 0.12, "Vzz_1e21_V_per_m2": -1.45, "asymmetry": 0, "Vzz_axis": "along c"}}}, "ground_state": {"method": "r²SCAN", "program": "dft", "energy_above_hull_meV_per_atom": 26, "magnetic_order": "none"}, "notes_on_the_results": {"notes": ["By Löwdin's projections, Sn's valence shell holds 1.56 s and 3.39 p electrons, of which the p orbital along the axis of Vzz holds 1.16 electrons, and the two across it 1.12 each on average. These counts move charge from anions to cations, so they compare only between sites with like neighbours, and to about 0.03 electron. So small an imbalance says little about the gradient. In a few test crystals an s electron was worth about +3.6 mm/s of shift, and a p electron −0.4."]}, "run_times": {"this_property": ["r²SCAN single point with electric field gradients (8 atoms, 4,275 k-points): 9 s on 16 vCPUs (AMD EPYC).", "r²SCAN single point with electric field gradients (8 atoms, 2,160 k-points): 38 s on 4 vCPUs (Intel Xeon).", "r²SCAN single point (8 atoms, 972 k-points): 28 s on 4 vCPUs (AMD EPYC).", "Together these used 6.8 vCPU-minutes."]}}